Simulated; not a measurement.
{"formula": "Sb2O3", "space_group": "Pccn", "property": "Seebeck coefficient against doping and temperature", "of": {"carriers": "electrons"}, "method": {"name": "Boltzmann equation at a constant relaxation time, on HSE06's bands with spin–orbit coupling, as our own script fitted them to its levels and r²SCAN's", "program": "The DFT code and BoltzTraP2 26.3.1", "known_error": "In our only tests with gaps over 1 eV in r²SCAN, on three oxides and TiCoSb, whose gaps reach 2.2 eV, it fell short of all 14 measured coefficients, typically by a third. Our checks add no k-points between the lines that a note describes, so a value can occasionally be off by several times what they show, above all where many bands cross near an edge, as in a supercell."}, "notes": ["Each mass is that of one parabolic band with as many electrons and the same conductivity or Seebeck coefficient.", "The values without an axis are for grains of all orientations side by side.", "While one sign of carrier conducts, the coefficient depends on how the relaxation time changes with energy, and not on its length. The second set of values has scattering in proportion to the density of states, which in doped crystals missed measurements by more, nearly always falling short, and sometimes had the wrong sign.", "The highest power factor is sought among the dopings of 10¹⁷ to 10²¹ per cm³ that give the coefficient the carriers' own sign, and leave the Fermi level within 0.5 eV of the gap.", "Doping only moves the Fermi level in the static crystal's bands, which is crude at 10²¹ per cm³. Phonon drag and polarons are left out, and whether the crystal can be so doped or so heated isn't calculated.", "The remaining notes are on the crystal's structure and ground state.", "The gap in r²SCAN is typically 20 to 30% too narrow, by our tests."], "values": {"net_doping_per_cm3": [1e+18, 1e+19, 1e+20, 1e+21], "seebeck_coefficient_microvolt_per_K": {"300 K": [-434, -249, -105, -30], "600 K": [-554, -358, -181, -65], "900 K": [-622, -424, -237, -97]}, "seebeck_coefficient_with_scattering_by_density_of_states_microvolt_per_K": {"300 K": [-341, -162, -56, 4], "600 K": [-464, -272, -112, -5], "900 K": [-533, -337, -157, -21]}, "seebeck_coefficient_by_axis_microvolt_per_K": {"a": {"300 K": [-438, -250, -105, -28], "600 K": [-553, -358, -180, -59], "900 K": [-618, -421, -233, -90]}, "b": {"300 K": [-416, -233, -99, -20], "600 K": [-540, -345, -171, -48], "900 K": [-605, -408, -221, -75]}, "c": {"300 K": [-463, -273, -112, -41], "600 K": [-573, -376, -194, -83], "900 K": [-643, -446, -257, -120]}}, "conductivity_over_relaxation_time_1e18_per_ohm_m_s": {"300 K": [0.056, 0.54, 4.8, 36], "600 K": [0.048, 0.48, 4.5, 34], "900 K": [0.043, 0.43, 4.2, 32]}, "conductivity_over_relaxation_time_by_axis_1e18_per_ohm_m_s": {"a": {"300 K": [0.057, 0.56, 4.9, 36], "600 K": [0.05, 0.5, 4.7, 34], "900 K": [0.044, 0.44, 4.2, 31]}, "b": {"300 K": [0.07, 0.66, 5.2, 32], "600 K": [0.054, 0.53, 4.8, 30], "900 K": [0.045, 0.45, 4.2, 27]}, "c": {"300 K": [0.04, 0.41, 4.2, 39], "600 K": [0.041, 0.41, 4.1, 39], "900 K": [0.041, 0.41, 4.0, 38]}}, "fermi_level_above_the_conduction_band_bottom_eV": {"300 K": [-0.06, 0.01, 0.11, 0.37], "600 K": [-0.19, -0.06, 0.08, 0.36], "900 K": [-0.34, -0.16, 0.03, 0.33]}, "conductivity_mass_in_electron_masses": {"300 K": [0.51, 0.52, 0.59, 0.79], "600 K": [0.58, 0.59, 0.62, 0.82], "900 K": [0.65, 0.65, 0.68, 0.88]}, "seebeck_mass_in_electron_masses": {"300 K": [0.63, 0.67, 0.82, 1.0], "600 K": [0.8, 0.81, 0.88, 1.1], "900 K": [0.9, 0.9, 0.94, 1.2]}, "highest_power_factor_over_relaxation_time_1e10_W_per_m_K2_s": {"300 K": 5.3, "600 K": 16, "900 K": 31}, "doping_at_that_power_factor_per_cm3": {"300 K": 1e+20, "600 K": 3e+20, "900 K": 6e+20}, "seebeck_coefficient_at_that_power_factor_microvolt_per_K": {"300 K": -103, "600 K": -120, "900 K": -122}, "gap_of_these_bands_eV": 3.18}, "structure": {"cell": {"a": 5.029, "b": 12.519, "c": 5.438}, "sites": [["Sb", "8e", 0.0465, 0.1274, 0.1786], ["O", "4c", 0.25, 0.25, 0.0247], ["O", "8e", 0.152, 0.0592, 0.8567]], "relaxed_in": "r²SCAN", "starting_structure": "a measured one from the Crystallography Open Database"}, "ground_state": {"method": "r²SCAN", "program": "dft", "energy_above_hull_meV_per_atom": 0, "magnetic_order": "none"}, "notes_on_the_results": {"notes": ["The bands are r²SCAN's, corrected by a fit to HSE06's own levels at 48 k-points. Near the edges the fit misses a point that is left out of it by about 8 meV, on average.", "The bands have a gap of 3.18 eV, against a gap of 2.65 eV in r²SCAN with spin–orbit coupling.", "The sums count the calculated bands' states within 1.2 eV of the band edges, with BoltzTraP2's limit on the Fermi function's argument (fd._FD_XMAX) set to 60. For the second set, our script finds the mean squared velocity at each energy in bins of 0.005 meV, on up to eight randomly shifted k-meshes.", "BoltzTraP2 interpolated the bands from 473 k-points that symmetry leaves distinct, and misses further points near the edges by about 1 meV. The crystal's lattice planes lie up to 12.5 Å apart, so each k-point near a band edge was put on a line of 16 across the zone, at right angles to those planes. As a check, the sums were repeated with lines of half as many, and with a Fourier series that is smoother from one line to the next, each time with other random shifts. That changes the given tables of Seebeck coefficients and conductivities by 2% or less, with a coefficient's size taken as at least 86 μV/K and at most 500."]}, "run_times": {"this_property": ["r²SCAN+SOC single point with band energies, 5 runs (20 atoms, 36 k-points): from 14 s (bands at 6 k-points) to 44 s (bands at 62 k-points) on 16 vCPUs (AMD EPYC), summing to 2.3 min.", "Gaussian-process model of a hybrid's correction to the bands, 4 runs: 1 to 2 s each on 4 vCPUs (AMD EPYC), summing to 6 s.", "HSE06+SOC single point with band energies, 4 runs (20 atoms, 12 k-points, light settings): from 66 s to 87 s (both of those: bands at 9 k-points) on 32 vCPUs (AMD EPYC), summing to 5.3 min.", "r²SCAN+SOC single point with band energies, 5 runs (20 atoms, 36 k-points): from 51 s to 2.6 min (both of those: bands at 76 k-points) on 16 vCPUs (Intel Xeon), summing to 7.2 min.", "BoltzTraP2, band interpolation and Boltzmann transport, 3 runs (20 atoms, 8 bands): from 8 s (256 irreducible k-points) to 14 s (473 irreducible k-points) on 4 vCPUs (AMD EPYC), summing to 35 s.", "Together these used 5.4 vCPU-hours."]}}